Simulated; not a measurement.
{"material": "amorphous Al₀.₇Ti₀.₃O₁.₆₅ on AlGaAs₂", "family": "amorphous insulators on silicon, germanium and other cubic channels", "design": {"channel": "AlGaAs2", "host": "Al", "guest": "Ti", "share": 0.3, "nitrogen": 0}, "what": "one cell of amorphous Al₀.₇Ti₀.₃O₁.₆₅", "formula": "Al30Ti13O71", "method": "Quenched from the melt with the learned potential PET-MAD, which also gave the vibrations, and relaxed with its cell in r²SCAN (our DFT code). The gap with vibrations is from one snapshot, so its difference from the gap at rest is noisy. A gap is at Γ. It passes over one filled level for every 20 anions, and up to as many empty ones that are spread over fewer than ten atoms. The optical permittivity is from r²SCAN in VASP.", "check_against_measurements": {"summary": "This method failed its check, against internal photoemission from one group on 12 channels and photoemission from seven groups on silicon. Between channels, a change in the insulator's conduction edge over the channel's valence edge was 0.68 eV off (root mean square), where 0.5 was allowed and predicting no change gives 0.70. A change of insulator was 0.69 eV off for electrons, against 0.64, and 0.87 for holes, against 0.92. Without silica, both were about twice as far off as predicting no change. Against internal photoemission, the conduction edges of insulators other than silica lay 0.5 eV too low on silicon, on average, and 0.5 eV too high on germanium. Barriers for holes were 0.7 eV too high on average, and Al₂O₃'s and HfO₂'s on silicon 0.9 to 2.3 eV too high. Nine of the alloy channels weren't compared, SiGe among them. The channel's gap, which the barrier for electrons subtracts, is unchecked, as are the density, the permittivity and the bonds.", "properties": {}}, "caveats": ["By our own rule, a cell is partly crystallised if its cations' strongest Bragg peak is over half a perfect crystal's. Glassy ones have 0.15 to 0.4 of it, and some lie between.", "The hybrid's gaps of these glasses can miss those of real films by about 2 eV either way. Silica's is 9.9 eV against a measured 8.9 (Afanas'ev and Stesmans, 2000)."], "quench_ps": 15.0, "partly_crystallised": false, "density_g_cm3": 3.197, "optical_permittivity_zz": 3.33, "gap_ev": {"r2scan": 3.371, "hse06": 4.678, "dielectric_dependent_pbe0": 5.969, "dielectric_dependent_pbe0_with_vibrations": 5.902}, "cations": {"Al": {"anions_around": 4.5, "median_bond_angstrom": 1.803}, "Ti": {"anions_around": 5.385, "median_bond_angstrom": 1.963}}, "largest_force_left_ev_angstrom": 0.045, "structure_from_learned_potential": {"lattice_angstrom": [[11.033, 0.0, 0.0], [0.0, 11.033, 0.0], [0.0, 0.0, 11.033]], "sites_fractional": [["Ti", 0.4738, 0.3118, 0.9773], ["Al", 0.755, 0.8446, 0.9853], ["Al", 0.0137, 0.3354, 0.0022], ["Al", 0.0272, 0.6179, 0.3339], ["Al", 0.9216, 0.9442, 0.1557], ["O", 0.7241, 0.1025, 0.3757], ["O", 0.4804, 0.4818, 0.3073], ["O", 0.6725, 0.5116, 0.8969], ["Al", 0.5695, 0.4975, 0.7704], ["O", 0.3291, 0.0235, 0.013], ["O", 0.2917, 0.7493, 0.6381], ["O", 0.3457, 0.8819, 0.4399], ["Al", 0.806, 0.1633, 0.7226], ["O", 0.8958, 0.4623, 0.5894], ["O", 0.4557, 0.0959, 0.5651], ["O", 0.413, 0.2395, 0.1296], ["O", 0.5316, 0.6984, 0.5124], ["O", 0.6656, 0.6324, 0.3379], ["O", 0.1168, 0.2886, 0.5513], ["Al", 0.188, 0.9528, 0.0525], ["O", 0.0698, 0.8871, 0.5734], ["Al", 0.6463, 0.4559, 0.2989], ["Al", 0.7759, 0.7308, 0.2504], ["Al", 0.8422, 0.0802, 0.4769], ["O", 0.8864, 0.851, 0.2832], ["O", 0.0932, 0.5589, 0.6031], ["Ti", 0.2224, 0.9037, 0.5753], ["O", 0.7802, 0.0248, 0.1444], ["O", 0.911, 0.6082, 0.9796], ["Al", 0.1156, 0.3758, 0.2632], ["O", 0.5559, 0.0461, 0.1409], ["Ti", 0.4891, 0.2057, 0.6781], ["Al", 0.5432, 0.7427, 0.3564], ["O", 0.7204, 0.7302, 0.0929], ["O", 0.7759, 0.3156, 0.7614], ["O", 0.1089, 0.2201, 0.2763], ["O", 0.4214, 0.8821, 0.7983], ["Ti", 0.1207, 0.0709, 0.3191], ["O", 0.1038, 0.4211, 0.9004], ["Ti", 0.327, 0.551, 0.348], ["O", 0.4063, 0.7064, 0.2702], ["Al", 0.0445, 0.0983, 0.8623], ["O", 0.9042, 0.6183, 0.2303], ["Al", 0.4236, 0.3285, 0.2657], ["Al", 0.0412, 0.4189, 0.5348], ["O", 0.6562, 0.0995, 0.7233], ["O", 0.6164, 0.858, 0.6815], ["O", 0.8386, 0.9283, 0.5442], ["O", 0.1198, 0.8754, 0.3529], ["Al", 0.1886, 0.5609, 0.9144], ["Al", 0.9695, 0.8687, 0.4368], ["O", 0.6609, 0.97, 0.941], ["O", 0.942, 0.7298, 0.7148], ["O", 0.5183, 0.3508, 0.8079], ["O", 0.6481, 0.2388, 0.9839], ["O", 0.8359, 0.207, 0.5703], ["Al", 0.3555, 0.6935, 0.0978], ["Ti", 0.5743, 0.1918, 0.4202], ["O", 0.1869, 0.6573, 0.3119], ["O", 0.651, 0.4951, 0.6398], ["O", 0.258, 0.8217, 0.1223], ["O", 0.2528, 0.0213, 0.6902], ["O", 0.7748, 0.6846, 0.5751], ["O", 0.3191, 0.5383, 0.5048], ["O", 0.0733, 0.9971, 0.1579], ["Ti", 0.9581, 0.7315, 0.893], ["O", 0.6039, 0.2757, 0.566], ["O", 0.2171, 0.0742, 0.4769], ["Al", 0.7381, 0.357, 0.9084], ["Al", 0.6506, 0.0001, 0.2704], ["Al", 0.3134, 0.0042, 0.8439], ["O", 0.6481, 0.8439, 0.2938], ["O", 0.27, 0.5778, 0.045], ["O", 0.3293, 0.2685, 0.6697], ["O", 0.5959, 0.2967, 0.2889], ["O", 0.9744, 0.0423, 0.3956], ["O", 0.1158, 0.6986, 0.8846], ["Al", 0.2021, 0.1726, 0.6155], ["Ti", 0.26, 0.8264, 0.3003], ["Al", 0.3734, 0.0566, 0.4173], ["Ti", 0.793, 0.816, 0.67], ["O", 0.4021, 0.221, 0.3827], ["O", 0.4981, 0.6916, 0.0319], ["O", 0.7773, 0.7879, 0.8406], ["Ti", 0.2272, 0.338, 0.8012], ["O", 0.2983, 0.023, 0.2592], ["O", 0.7157, 0.4932, 0.1534], ["O", 0.0283, 0.1835, 0.992], ["O", 0.2662, 0.5125, 0.7736], ["O", 0.9059, 0.0685, 0.7933], ["O", 0.9688, 0.7026, 0.4541], ["Al", 0.7541, 0.3702, 0.5896], ["Al", 0.6643, 0.5877, 0.5078], ["Al", 0.243, 0.5927, 0.6359], ["Ti", 0.4661, 0.7613, 0.6726], ["O", 0.5212, 0.0326, 0.3619], ["O", 0.5003, 0.4506, 0.0449], ["O", 0.0277, 0.4225, 0.1398], ["O", 0.7204, 0.445, 0.4391], ["O", 0.9144, 0.8637, 0.0148], ["O", 0.3138, 0.2981, 0.9251], ["O", 0.1485, 0.9747, 0.8979], ["Al", 0.884, 0.5098, 0.1079], ["Al", 0.6726, 0.0939, 0.0451], ["O", 0.272, 0.409, 0.2723], ["O", 0.4503, 0.1035, 0.8225], ["Al", 0.9397, 0.6226, 0.5953], ["Ti", 0.6189, 0.5847, 0.04], ["Al", 0.4006, 0.0805, 0.143], ["Ti", 0.5714, 0.9795, 0.7967], ["O", 0.4873, 0.633, 0.7577], ["O", 0.0482, 0.4635, 0.3785], ["O", 0.1318, 0.1993, 0.7681], ["O", 0.8603, 0.3791, 0.0025]]}, "structure_after_r2scan": {"lattice_angstrom": [[11.038, -0.005, -0.0], [-0.005, 10.961, 0.046], [-0.0, 0.046, 11.025]], "sites_fractional": [["Ti", 0.4725, 0.313, 0.9776], ["Al", 0.7559, 0.8446, 0.9846], ["Al", 0.0135, 0.3345, 0.0031], ["Al", 0.0286, 0.6191, 0.3339], ["Al", 0.9219, 0.9461, 0.1552], ["O", 0.7269, 0.1063, 0.3737], ["O", 0.4814, 0.4831, 0.3074], ["O", 0.6713, 0.5126, 0.8962], ["Al", 0.5679, 0.4984, 0.7702], ["O", 0.3279, 0.0229, 0.012], ["O", 0.2897, 0.7489, 0.6344], ["O", 0.351, 0.8807, 0.4392], ["Al", 0.8041, 0.1625, 0.7238], ["O", 0.8955, 0.4604, 0.589], ["O", 0.4541, 0.0936, 0.5671], ["O", 0.4113, 0.2393, 0.1298], ["O", 0.5316, 0.697, 0.5115], ["O", 0.6664, 0.6326, 0.3374], ["O", 0.1121, 0.2833, 0.5497], ["Al", 0.1874, 0.9517, 0.0524], ["O", 0.0653, 0.8888, 0.5782], ["Al", 0.6475, 0.4574, 0.2981], ["Al", 0.7772, 0.7318, 0.2508], ["Al", 0.8429, 0.0816, 0.4765], ["O", 0.8889, 0.8516, 0.2835], ["O", 0.0932, 0.5561, 0.6035], ["Ti", 0.2182, 0.9035, 0.571], ["O", 0.7807, 0.0271, 0.1445], ["O", 0.9119, 0.6103, 0.9796], ["Al", 0.1171, 0.3768, 0.263], ["O", 0.5553, 0.0455, 0.1409], ["Ti", 0.4875, 0.2048, 0.6781], ["Al", 0.5444, 0.7443, 0.3566], ["O", 0.7207, 0.7311, 0.0937], ["O", 0.7744, 0.3152, 0.7627], ["O", 0.1135, 0.22, 0.2733], ["O", 0.4197, 0.8808, 0.7965], ["Ti", 0.1229, 0.0705, 0.3191], ["O", 0.1037, 0.4206, 0.9006], ["Ti", 0.3286, 0.5505, 0.3495], ["O", 0.4079, 0.7076, 0.2691], ["Al", 0.0425, 0.0975, 0.8631], ["O", 0.9055, 0.6192, 0.2306], ["Al", 0.4246, 0.3297, 0.2637], ["Al", 0.0402, 0.4165, 0.5348], ["O", 0.6538, 0.1004, 0.725], ["O", 0.6151, 0.8571, 0.681], ["O", 0.8365, 0.9286, 0.5433], ["O", 0.1246, 0.8766, 0.3626], ["Al", 0.1884, 0.561, 0.9137], ["Al", 0.9696, 0.8696, 0.4382], ["O", 0.6598, 0.9693, 0.9414], ["O", 0.9402, 0.7276, 0.7148], ["O", 0.5149, 0.352, 0.809], ["O", 0.6466, 0.2396, 0.9835], ["O", 0.8342, 0.207, 0.5715], ["Al", 0.3557, 0.6935, 0.0969], ["Ti", 0.5767, 0.195, 0.4188], ["O", 0.1886, 0.6582, 0.3125], ["O", 0.6504, 0.495, 0.6405], ["O", 0.2581, 0.8212, 0.1236], ["O", 0.2505, 0.0188, 0.6883], ["O", 0.7755, 0.6839, 0.5735], ["O", 0.3194, 0.5347, 0.5061], ["O", 0.0751, 0.9941, 0.1602], ["Ti", 0.9604, 0.7331, 0.8919], ["O", 0.6026, 0.2754, 0.5668], ["O", 0.2192, 0.0746, 0.4756], ["Al", 0.7381, 0.358, 0.9096], ["Al", 0.6522, 0.0027, 0.2704], ["Al", 0.311, 0.0022, 0.8423], ["O", 0.6503, 0.8455, 0.2946], ["O", 0.2702, 0.5774, 0.0441], ["O", 0.3271, 0.2689, 0.669], ["O", 0.5963, 0.298, 0.2849], ["O", 0.9754, 0.0437, 0.396], ["O", 0.118, 0.7007, 0.8822], ["Al", 0.2017, 0.1714, 0.6157], ["Ti", 0.2631, 0.8266, 0.3016], ["Al", 0.376, 0.0567, 0.4179], ["Ti", 0.792, 0.8148, 0.6701], ["O", 0.4049, 0.2227, 0.3831], ["O", 0.4979, 0.6933, 0.0298], ["O", 0.7767, 0.7885, 0.8403], ["Ti", 0.2277, 0.337, 0.8019], ["O", 0.301, 0.0223, 0.2601], ["O", 0.7172, 0.494, 0.1529], ["O", 0.0262, 0.1812, 0.9934], ["O", 0.2664, 0.5122, 0.7741], ["O", 0.9042, 0.0668, 0.7942], ["O", 0.971, 0.7029, 0.4547], ["Al", 0.7532, 0.3697, 0.5911], ["Al", 0.6641, 0.587, 0.5076], ["Al", 0.2427, 0.5916, 0.6355], ["Ti", 0.4644, 0.7622, 0.669], ["O", 0.5246, 0.035, 0.3641], ["O", 0.5016, 0.4509, 0.0482], ["O", 0.0284, 0.4226, 0.1396], ["O", 0.7189, 0.4431, 0.4395], ["O", 0.9146, 0.8657, 0.0148], ["O", 0.3119, 0.2969, 0.9282], ["O", 0.1469, 0.9734, 0.898], ["Al", 0.8847, 0.5106, 0.1081], ["Al", 0.6717, 0.0936, 0.0446], ["O", 0.2734, 0.4099, 0.271], ["O", 0.448, 0.1022, 0.8224], ["Al", 0.9396, 0.6209, 0.5951], ["Ti", 0.6192, 0.5864, 0.0397], ["Al", 0.4002, 0.0798, 0.1411], ["Ti", 0.5697, 0.9776, 0.797], ["O", 0.4836, 0.6329, 0.7558], ["O", 0.0489, 0.4632, 0.3783], ["O", 0.1317, 0.1981, 0.7693], ["O", 0.8608, 0.3801, 0.0023]]}, "run_times": ["r²SCAN and HSE06 on the channel's crystal in our DFT code (8 atoms): 41 s on 16 vCPUs (AMD EPYC).", "melt, quench and vibrations of the glass with PET-MAD, 6 runs (114 atoms): 2,612 to 3,048 s each on 4 vCPUs (AMD EPYC).", "r²SCAN relaxation of the glass in our DFT code, 6 runs (114 atoms): 104 to 600 s each on 16 vCPUs (AMD EPYC, Intel Xeon).", "levels of the glass in our DFT code, once with HSE06 and twice with dielectric-dependent PBE0, 6 runs (114 atoms): 201 to 953 s each on 16 vCPUs (AMD EPYC).", "melt and quench of the insulator on the channel with PET-MAD, 10 runs (251 atoms): 577 to 1,556 s each on 16 vCPUs (AMD EPYC, Intel Xeon).", "r²SCAN relaxation of the stack in our DFT code, 10 runs (251 atoms): 213 to 813 s each on 16 vCPUs (AMD EPYC, Intel Xeon)."]}